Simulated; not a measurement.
{"formula": "AgNi2F6", "space_group": "P4_2/mnm", "property": "phonon spectrum", "method": {"name": "harmonic phonons by finite displacements in r²SCAN+U", "program": "Our DFT code for the forces and phonopy 4.13 for the interpolation, with our own scripts for the force constants and sums", "known_error": "In our tests of r²SCAN, 11 of 136 crystals with a measured structure had an imaginary mode, and in 7 crystals whose lowest mode was at 20i to 73i cm⁻¹, VASP's lay within 9 cm⁻¹ of it."}, "notes": ["The force constants are from frozen waves at 6 distinct wavevectors, on a superlattice that is at least 9 Å across.", "The LO–TO splitting is from Born charges and ε∞ found by perturbation theory in our DFT code with PBEsol+U, on the crystal as relaxed in PBEsol+U, with a U of 5 eV on Ag and 6.2 eV on Ni, so the longitudinal modes and the highest frequency are less sure than the rest.", "The optical frequencies at Γ are without the shift of the longitudinal modes.", "The zone's boundary is listed only where a wave doubles the cell.", "The dispersion's lines are in the reciprocal axes of the conventional cell, and run from Γ up to the wave that doubles the primitive cell. A point with * is interpolated, which is least sure for the lowest branches, and can make a real mode imaginary. At ζ = 0 the longitudinal modes have their shift for that direction. On a superlattice under 10 Å across, a low mode with * can be off by half or more, as one was in our test of HfVGe.", "A negative frequency is an imaginary one.", "The remaining notes are on the crystal's structure and ground state.", "r²SCAN+U can choose the wrong magnetic order, or give one to a crystal that really has none."], "caution": "Some of these results are doubtful; see the notes after them.", "values": {"has_imaginary_modes": true, "most_imaginary_frequency_cm-1": -52, "most_imaginary_at": "M", "highest_frequency_cm-1": 525, "optical_frequencies_at_gamma_cm-1": [-41, -41, 44, 74, 74, 101, 132, 145, 145, 150, 156, 156, 174, 174, 183, 194, 195, 203, 203, 208, 214, 214, 243, 244, 244, 248, 249, 268, 268, 272, 272, 310, 328, 328, 333, 354, 361, 366, 390, 390, 393, 405, 426, 426, 427, 435, 435, 461, 475, 495, 511], "highest_longitudinal_frequency_at_gamma_cm-1": 523, "frequencies_at_zone_boundary_cm-1": {"M": [-52, -52, 45, 45, 78, 78, 101, 101, 126, 126, 138, 138, 144, 144, 170, 170, 170, 170, 174, 174, 195, 195, 212, 212, 218, 218, 219, 219, 272, 272, 286, 286, 306, 306, 312, 312, 335, 335, 346, 346, 354, 354, 390, 390, 425, 425, 433, 433, 469, 469, 472, 472, 483, 483], "A": [-46, -46, 53, 53, 76, 76, 110, 110, 126, 126, 138, 138, 156, 156, 158, 158, 170, 170, 173, 173, 174, 174, 202, 202, 234, 234, 238, 238, 262, 262, 294, 294, 296, 296, 311, 311, 340, 340, 348, 348, 352, 352, 390, 390, 426, 426, 432, 432, 469, 469, 472, 472, 483, 483], "Z": [-42, -42, 38, 38, 72, 72, 94, 94, 98, 98, 110, 110, 170, 170, 171, 171, 174, 174, 182, 182, 198, 198, 213, 213, 244, 244, 246, 246, 256, 256, 260, 260, 264, 264, 329, 329, 331, 331, 363, 363, 389, 389, 398, 398, 428, 428, 430, 430, 433, 433, 467, 467, 506, 506], "X": [61, 61, 82, 82, 107, 107, 111, 111, 122, 122, 131, 131, 151, 151, 164, 164, 173, 173, 189, 189, 203, 203, 210, 210, 218, 218, 229, 229, 253, 253, 274, 274, 279, 279, 320, 320, 336, 336, 346, 346, 347, 347, 403, 403, 412, 412, 422, 422, 477, 477, 484, 484, 520, 520], "R": [69, 69, 82, 82, 88, 88, 121, 121, 127, 127, 137, 137, 161, 161, 173, 173, 174, 174, 180, 180, 193, 193, 200, 200, 218, 218, 230, 230, 259, 259, 273, 273, 283, 283, 312, 312, 339, 339, 345, 345, 351, 351, 401, 401, 412, 412, 419, 419, 472, 472, 498, 498, 511, 511]}, "dispersion_cm-1": {"(ζ, 0, 0)": {"ζ = 0": [-41, -41, 0, 0, 0, 44, 74, 74, 101, 132, 145, 148, 150, 156, 156, 174, 175, 183, 194, 195, 203, 203, 208, 214, 230, 243, 244, 244, 248, 249, 268, 269, 272, 272, 310, 327, 328, 333, 354, 361, 366, 390, 393, 398, 405, 426, 426, 427, 435, 461, 475, 495, 511, 523], "ζ = 1/4*": [18, 47, 61, 62, 74, 82, 84, 94, 105, 129, 132, 135, 152, 155, 156, 172, 179, 188, 191, 193, 200, 205, 209, 211, 225, 230, 232, 240, 244, 262, 266, 270, 276, 279, 310, 328, 331, 331, 348, 355, 356, 356, 397, 399, 414, 424, 424, 436, 454, 463, 476, 494, 513, 523], "ζ = 1/2": [61, 61, 82, 82, 107, 107, 111, 111, 122, 122, 131, 131, 151, 151, 164, 164, 173, 173, 189, 189, 203, 203, 210, 210, 218, 218, 229, 229, 253, 253, 274, 274, 279, 279, 320, 320, 336, 336, 346, 346, 347, 347, 403, 403, 412, 412, 422, 422, 477, 477, 484, 484, 520, 520]}, "(ζ, ζ, 0)": {"ζ = 0": [-41, -41, 0, 0, 0, 44, 74, 74, 101, 132, 145, 148, 150, 156, 156, 174, 175, 183, 194, 195, 203, 203, 208, 214, 230, 243, 244, 244, 248, 249, 268, 269, 272, 272, 310, 327, 328, 333, 354, 361, 366, 390, 393, 398, 405, 426, 426, 427, 435, 461, 475, 495, 511, 523], "ζ = 1/4*": [-36, 41, 49, 61, 83, 96, 100, 108, 122, 129, 132, 138, 149, 154, 163, 168, 170, 171, 183, 191, 196, 199, 213, 216, 217, 220, 229, 234, 246, 269, 273, 277, 280, 293, 309, 325, 331, 335, 344, 346, 353, 364, 393, 405, 411, 422, 426, 434, 460, 465, 480, 492, 497, 520], "ζ = 1/2": [-52, -52, 45, 45, 78, 78, 101, 101, 126, 126, 138, 138, 144, 144, 170, 170, 170, 170, 174, 174, 195, 195, 212, 212, 218, 218, 219, 219, 272, 272, 286, 286, 306, 306, 312, 312, 335, 335, 346, 346, 354, 354, 390, 390, 425, 425, 433, 433, 469, 469, 472, 472, 483, 483]}, "(0, 0, ζ)": {"ζ = 0": [-41, -41, 0, 0, 0, 44, 74, 74, 101, 132, 145, 145, 150, 156, 156, 174, 174, 183, 194, 195, 203, 203, 208, 214, 214, 243, 244, 244, 248, 249, 268, 268, 272, 272, 327, 327, 327, 333, 361, 366, 390, 390, 393, 405, 426, 426, 427, 435, 435, 441, 461, 475, 500, 511], "ζ = 1/4*": [-42, -42, 28, 28, 51, 53, 80, 80, 92, 128, 128, 129, 157, 168, 169, 169, 175, 175, 180, 196, 202, 202, 213, 213, 224, 244, 249, 249, 249, 250, 266, 266, 267, 267, 327, 329, 329, 332, 362, 365, 389, 389, 394, 402, 427, 427, 427, 434, 434, 437, 463, 472, 502, 510], "ζ = 1/3*": [-42, -42, 34, 34, 59, 67, 85, 85, 86, 120, 120, 122, 161, 166, 171, 171, 177, 177, 177, 189, 201, 201, 213, 213, 232, 245, 248, 250, 252, 252, 264, 264, 265, 265, 328, 330, 330, 331, 362, 364, 389, 389, 395, 401, 427, 427, 428, 434, 434, 435, 464, 471, 503, 509], "ζ = 1/2": [-42, -42, 38, 38, 72, 72, 94, 94, 98, 98, 110, 110, 170, 170, 171, 171, 174, 174, 182, 182, 198, 198, 213, 213, 244, 244, 246, 246, 256, 256, 260, 260, 264, 264, 329, 329, 331, 331, 363, 363, 389, 389, 398, 398, 428, 428, 430, 430, 433, 433, 467, 467, 506, 506]}}, "density_of_states": {"bin_width_cm-1": 40, "percent_of_modes": [1, 6, 8, 10, 14, 10, 10, 6, 11, 3, 9, 5, 5, 0], "percent_imaginary": 1.3}, "mean_frequency_cm-1": null, "zero_point_energy_meV_per_atom": null, "vibrational_entropy_J_per_K_mol_atoms": null, "isochoric_heat_capacity_J_per_K_mol_atoms": null}, "structure": {"cell": {"a": 4.727, "c": 9.803}, "sites": [["Ag", "2a", 0, 0, 0], ["Ni", "4e", 0, 0, 0.3311], ["F", "4f", 0.3137, 0.3137, 0], ["F", "8j", 0.2942, 0.2942, 0.3168]], "relaxed_in": "r²SCAN+U (U = 2.4 eV on Ni)", "starting_structure": "a calculated one from the Alexandria database"}, "ground_state": {"method": "r²SCAN+U", "program": "our DFT code", "energy_above_hull_meV_per_atom": 43, "magnetic_order": "antiferromagnetic"}, "notes_on_the_results": {"notes": ["There are imaginary modes at 4 of the 6 wavevectors that were calculated. The lowest calculated mode is 52i cm⁻¹ at M. It has 96% of its kinetic energy on F. F moves furthest. So the crystal would distort at 0 K, unless zero-point motion prevents it. Heat can make such a structure stable, which harmonic phonons can't show.", "The sums over the modes don't count as values, since they need every mode to be real. With every imaginary mode, which is 1.3% of all, taken as a real one of the same size, the sums over the zone give a mean frequency of 258 cm⁻¹, a zero-point energy of 47.9 meV per atom, and at 298 K an entropy of 25.7 and a heat capacity of 21.5 J/(K·mol of atoms).", "The forces are those of its calculated antiferromagnetic order at 0 K.", "The remaining notes are on the crystal's structure and ground state.", "The crystal has moments on Ag, which has no U, and in our tests on such compounds the gap in r²SCAN+U was typically a third of HSE06's."]}, "run_times": {"this_property": ["Our DFT code, r²SCAN+U single point, 42 runs (spin-polarised): from 20 s (18 atoms, 288 k-points) to 4.1 min (36 atoms, 144 k-points) on 16 vCPUs (AMD EPYC), summing to 1.7 h.", "Our DFT code, PBEsol+U single point, 5 runs (18 atoms, spin-polarised): from 13 s (32 k-points, light settings) to 35 s (192 k-points) on 4 vCPUs (AMD EPYC), summing to 94 s.", "Our DFT code, PBEsol+U search for the lowest filling of the orbitals, 2 runs (18 atoms, 18 k-points, spin-polarised, light settings): 10 to 33 s each on 4 vCPUs (AMD EPYC).", "Our DFT code, PBEsol+U relaxation (18 atoms, 75 k-points, spin-polarised, 5 steps): 13 s on 16 vCPUs (AMD EPYC).", "Our DFT code, PBEsol+U single point with band energies, 3 runs (18 atoms, 192 k-points, spin-polarised): from 15 s (bands at 33 k-points) to 24 s (bands at 66 k-points) on 16 vCPUs (AMD EPYC), summing to 56 s.", "Our DFT code, PBEsol+U single point with band energies (18 atoms, 192 k-points, bands at 5 k-points, spin-polarised): 31 s on 4 vCPUs (AMD EPYC).", "Our DFT code, PBEsol+U DFPT permittivity and Born charges with their ground state (18 atoms, 100 k-points, further k-points of its own for the field's response, spin-polarised): 82 s on 16 vCPUs (AMD EPYC).", "phonopy, phonon spectrum and thermal properties from given force constants (18 atoms): 3 s on 4 vCPUs (AMD EPYC).", "phonopy, phonon density of states from given force constants (18 atoms): 2 s on 4 vCPUs (AMD EPYC).", "phonopy, phonon dispersion from given force constants (18 atoms): 1 s on 4 vCPUs (AMD EPYC).", "Together these used 28 vCPU-hours."]}}